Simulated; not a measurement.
{"formula": "Cs2Mn(SO4)F3", "space_group": "P2_1/c", "property": "dielectric response", "method": {"name": "r²SCAN+U (U = 1.7 eV on Mn) finite displacements for the vibrations and the Born charges, by forces and Berry phases, and HSE06 perturbation theory for the electronic permittivity, at 0 K, in its magnetic order", "program": "dft", "known_error": "In our tests of this method on magnetic insulators in which HSE06 gave a value, most of them with a U, the electronic permittivity was typically 5% from the measured one (12 crystals, whose mean errors reached 10%), and the static one typically 7% (15, many measured at room temperature, whose mean errors reached 21%)."}, "notes": ["Perturbation theory here doesn't take r²SCAN with spin, so the electronic permittivity is HSE06's, on the same structure.", "The indices and the reflectance, at normal incidence, hold well below the gap and above the vibrations, and the polarisability is by Clausius and Mossotti's relation. A single permittivity is a mean over directions, and the single index and the reflectance follow from the mean electronic permittivity. The principal indices are listed lowest first, and the birefringence is their spread.", "Tensors have x along a and y in the plane of a and b, and a Born tensor is that of the atom at its site's listed position, with a row for each direction of the field. An element's sites are numbered in the structure's order.", "The listed frequencies are harmonic, at Γ and transverse, with each degenerate set given once. Stability away from Γ wasn't calculated.", "The remaining notes are on the crystal's structure and ground state.", "In our tests on oxides, the gap in r²SCAN with a U missed measured ones by 0.5 eV on average, and was about as often too wide as too narrow.", "r²SCAN+U can choose the wrong magnetic order, or give one to a crystal that really has none."], "values": {"static_permittivity": 6.27, "electronic_permittivity": 2.38, "ionic_permittivity": 3.9, "refractive_index": 1.54, "principal_refractive_indices": [1.518, 1.542, 1.564], "birefringence": 0.046, "reflectance_below_the_gap": 0.045, "electronic_polarisability_Å3_per_formula_unit": 15.0, "static_permittivity_tensor": [[7.28, 0, -0.17], [0, 5.61, 0], [-0.17, 0, 5.93]], "electronic_permittivity_tensor": [[2.36, 0, 0.07], [0, 2.38, 0], [0.07, 0, 2.39]], "born_charges_e": [{"site": "Cs1", "mean": 1.37, "tensor": [[1.25, 0.12, 0.05], [0.12, 1.47, 0.12], [0.13, 0.12, 1.39]]}, {"site": "Cs2", "mean": 1.37, "tensor": [[1.29, -0.03, -0.01], [-0.09, 1.46, 0.12], [-0.13, 0.14, 1.37]]}, {"site": "Mn1", "mean": 3.04, "tensor": [[3.35, 0.05, -0.32], [-0.08, 2.99, 0.21], [0, 0.1, 2.76]]}, {"site": "Mn2", "mean": 3.07, "tensor": [[3.18, 0.08, 0.53], [-0.02, 2.85, -0.26], [0.45, -0.13, 3.18]]}, {"site": "S", "mean": 3.62, "tensor": [[3.73, -0.49, 0.1], [0.23, 3.38, 0.06], [0.28, -0.43, 3.75]]}, {"site": "O1", "mean": -1.54, "tensor": [[-1.91, 0.37, 0.84], [0.22, -1.1, -0.15], [0.59, -0.09, -1.6]]}, {"site": "O2", "mean": -1.47, "tensor": [[-1.16, 0.25, -0.24], [0.34, -1.64, 0.53], [-0.33, 0.55, -1.61]]}, {"site": "O3", "mean": -1.45, "tensor": [[-1.23, -0.28, 0.18], [-0.43, -1.6, 0.47], [0.32, 0.65, -1.52]]}, {"site": "O4", "mean": -1.64, "tensor": [[-1.78, -0.36, -1.02], [-0.17, -1.0, -0.12], [-0.98, -0.32, -2.14]]}, {"site": "F1", "mean": -1.07, "tensor": [[-0.74, -0.15, 0.11], [-0.12, -1.65, 0.22], [0.05, 0.22, -0.83]]}, {"site": "F2", "mean": -1.17, "tensor": [[-1.91, -0.01, -0.07], [0.01, -0.61, 0], [-0.13, 0, -0.98]]}, {"site": "F3", "mean": -1.07, "tensor": [[-0.79, 0.14, -0.05], [0.09, -1.62, 0.28], [-0.03, 0.33, -0.8]]}], "infrared_active_frequencies_cm-1": [39, 45, 46, 51, 52, 53, 60, 62, 62, 65, 69, 81, 81, 83, 86, 91, 94, 100, 102, 113, 113, 138, 138, 143, 145, 156, 157, 191, 191, 216, 217, 227, 228, 238, 240, 243, 243, 262, 263, 269, 272, 314, 315, 348, 350, 429, 431, 490, 491, 499, 503, 583, 584, 589, 590, 606, 606, 613, 626, 660, 668, 932, 934, 1013, 1014, 1126, 1126, 1203, 1229], "permittivity_that_each_adds": [0.0, 0.01, 0.5, 0.02, 0.01, 0.05, 0.01, 0.04, 0.2, 0.0, 0.27, 0.0, 0.01, 0.04, 0.46, 0.04, 0.68, 0.07, 0.18, 0.0, 0.11, 0.01, 0.01, 0.0, 0.02, 0.0, 0.01, 0.0, 0.05, 0.02, 0.0, 0.1, 0.0, 0.0, 0.0, 0.0, 0.14, 0.0, 0.0, 0.14, 0.0, 0.0, 0.06, 0.17, 0.0, 0.0, 0.01, 0.0, 0.01, 0.08, 0.0, 0.01, 0.0, 0.02, 0.0, 0.0, 0.04, 0.05, 0.0, 0.02, 0.0, 0.0, 0.07, 0.0, 0.04, 0.0, 0.05, 0.04, 0.0], "other_optical_frequencies_cm-1": [29, 38, 39, 42, 47, 53, 60, 65, 68, 70, 72, 74, 79, 81, 90, 92, 106, 106, 106, 110, 128, 135, 161, 162, 164, 165, 184, 186, 202, 202, 231, 234, 242, 245, 279, 281, 362, 364, 428, 429, 470, 472, 501, 505, 534, 537, 587, 588, 597, 598, 645, 645, 956, 958, 1029, 1029, 1143, 1150, 1203, 1203], "highest_polar_longitudinal_frequency_cm-1": 1234}, "structure": {"cell": {"a": 7.427, "b": 11.654, "c": 9.235, "beta": 92.79}, "sites": [["Cs", "4e", 0.2061, 0.1859, 0.3282], ["Cs", "4e", 0.286, 0.6879, 0.8208], ["Mn", "2a", 0, 0, 0], ["Mn", "2b", 0.5, 0, 0], ["S", "4e", 0.2519, 0.0023, 0.7066], ["O", "4e", 0.1048, 0.0492, 0.7936], ["O", "4e", 0.1856, 0.5924, 0.1149], ["O", "4e", 0.3303, 0.0954, 0.6244], ["O", "4e", 0.3965, 0.5491, 0.3102], ["F", "4e", 0.0254, 0.6529, 0.4627], ["F", "4e", 0.2378, 0.0042, 0.0906], ["F", "4e", 0.482, 0.1519, 0.9517]], "relaxed_in": "r²SCAN+U (U = 1.7 eV on Mn)", "starting_structure": "a measured one from the Crystallography Open Database"}, "ground_state": {"method": "r²SCAN+U", "program": "dft", "energy_above_hull_meV_per_atom": 0, "magnetic_order": "antiferromagnetic"}, "notes_on_the_results": {"notes": ["Of the 3.90 that the ions add to the mean permittivity, 0.68 comes from the vibration at 94 cm⁻¹ (kinetic energy 45% Cs, 21% O, 15% F and 12% Mn), 0.50 from that at 46 cm⁻¹ (73% Cs) and 0.46 from that at 86 cm⁻¹ (47% Cs, 19% O, 14% F and 14% Mn). The polar vibrations' mean frequency, weighted by what each adds and taken over inverse squares, is 82 cm⁻¹.", "The lowest optical vibration's kinetic energy is 72% Cs and 22% O, and the highest one's 54% O and 45% S.", "The structure's symmetry forbids piezoelectricity.", "For comparison, the crystal was relaxed again and calculated wholly in PBEsol, with a U of 3.9 eV on Mn. Its volume there is 0.7% smaller. Its gap on the k-mesh is then 1.88 eV. That gives a mean electronic permittivity of 2.61 and a static one of 7.21, with the lowest vibration at 31 cm⁻¹. That relaxation, and any run in PBEsol with phonons or Berry phases, count in this record's times, but not in its values."]}, "run_times": {"this_property": ["r²SCAN+U finite-difference Γ-point phonons with their ground state (44 atoms, 24 k-points, spin-polarised): 75 min on 16 vCPUs (Intel Xeon).", "r²SCAN+U single point with Berry-phase polarisation, 67 runs (44 atoms, 48 k-points, spin-polarised): 50 s to 5.2 min each on 16 vCPUs, summing to 2.5 h.", "HSE06 single point (44 atoms, 8 k-points, spin-polarised): 28 min on 16 vCPUs (Intel Xeon).", "HSE06 DFPT permittivity and Born charges with their ground state (44 atoms, 8 k-points, further k-points of its own for the field's response, spin-polarised): 44 min on 32 vCPUs (Intel Xeon).", "PBEsol+U single point, 3 runs (44 atoms, spin-polarised): from 15 s (12 k-points) to 61 s (48 k-points) on 16 vCPUs (Intel Xeon), summing to 93 s.", "PBEsol+U search for the lowest filling of the orbitals (44 atoms, 4 k-points, spin-polarised, light settings): 57 s on 4 vCPUs (Intel Xeon).", "PBEsol+U relaxation (44 atoms, 12 k-points, spin-polarised, 8 steps): 37 s on 16 vCPUs (Intel Xeon).", "PBEsol+U single point with band energies, 2 runs (44 atoms, 48 k-points, spin-polarised): 95 s (bands at 52 k-points) and 2.6 min (bands at 83 k-points) on 16 vCPUs (Intel Xeon).", "PBEsol+U DFPT Γ-point phonons, permittivity and Born charges with their ground state (44 atoms, 24 k-points, further k-points of its own for the field's response, spin-polarised): 23 min on 16 vCPUs (Intel Xeon).", "Together these used 99 vCPU-hours."]}}